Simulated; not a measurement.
{"formula": "Cs2Cu3SnF12", "space_group": "R-3m", "property": "surface energy and band edges", "of": {"face": "(0 1 -1 5)", "terminations": ["Cu, with 2 F at 0.33 Å beneath it as cut", "2 F, with 2 F at 0.63 Å and F at 0.79 Å beneath it as cut"]}, "method": {"name": "r²SCAN on a slab", "program": "dft"}, "notes": ["The cut breaks 13.7 Cs–F (3.12 to 3.58 Å) and 8.0 Cu–F (1.89 to 2.35 Å) bonds per nm², for the two new faces together.", "The slab's two sides differ, so its energy and stress are their means, and any pair of numbers is in the order of the terminations.", "The slab is bare and stoichiometric. A learned potential (PET-OMat) chose its cut.", "The values leave out spin–orbit coupling.", "The remaining notes are on the crystal's structure and ground state.", "r²SCAN can choose the wrong magnetic order, or give one to a crystal that really has none."], "caution": "Some of these results are doubtful; see the notes after them.", "structure": {"cell": {"a": 7.103, "c": 20.447}, "sites": [["Cs", "6c", 0, 0, 0.3935], ["Cu", "9d", 0.5, 0, 0.5], ["Sn", "3a", 0, 0, 0], ["F", "18h", 0.13, 0.87, 0.1825], ["F", "18h", 0.1335, 0.8665, 0.9462]], "relaxed_in": "r²SCAN", "starting_structure": "a calculated one from the Materials Project", "slab": {"atoms": 108, "thickness_A": 20.4, "surface_cell": {"a": 7.11, "b": 12.8, "gamma": 106.0}}}, "values": {"mean_surface_energy_J_per_m2": null, "ionisation_energy_eV": null, "electron_affinity_eV": null}, "ground_state": {"method": "r²SCAN", "program": "dft", "energy_above_hull_meV_per_atom": 0, "magnetic_order": "ferrimagnetic", "kind_of_order_is_decided_in_this_method": false}, "notes_on_the_results": {"notes": ["As cut, the slab has an electric field inside, from a polar cut or from charge that passes between its sides, and it wasn't relaxed. Another termination of this face needn't have one. Such a field tilts a slab's levels, and makes its energy depend on its thickness. So its figures are unreliable, and none is given as a value.", "The remaining notes are on the crystal's structure and ground state.", "The magnetic order is undecided, since the lowest states are too close to rank with confidence.", "The gap depends on the order: in r²SCAN and on the same k-points, another state, with opposed spins and no net moment, has a gap that is 0.19 eV wider.", "A non-collinear magnetic order, of which none was calculated, is likely to be lower.", "In its magnetic order, a distortion shifts atoms by up to 0.02 Å, which is averaged out in the structure that is given.", "Without a U, the gap in r²SCAN of a compound with moments on an open d shell can be several times too narrow."], "on_the_method": {"known_error": "None applies, since it gives no value."}}, "run_times": {"this_property": ["The learned potential PET-OMat, first guess at the structure, which DFT may not use (18 atoms): 7 s on 4 vCPUs (Intel Xeon).", "The learned potential PET-OMat, screening and relaxations of candidate slabs, 3 runs (at most 96 atoms): from 99 s (1 face) to 9.4 min (12 faces) on 16 vCPUs, summing to 13 min.", "r²SCAN single point, 12 runs (spin-polarised): from 15 s (18 atoms, 80 k-points) to 8.8 min (144 atoms, 6 k-points, cell with vacuum) on 16 vCPUs, summing to 29 min.", "r²SCAN single point, 2 runs (18 atoms, spin-polarised): 22 s (36 k-points) and 29 s (48 k-points) on 4 vCPUs (AMD EPYC).", "r²SCAN single point, 4 runs (spin-polarised, cell with vacuum): from 8.9 min (108 atoms, 40 k-points) to 41 min (144 atoms, 32 k-points) on 32 vCPUs, summing to 87 min.", "r²SCAN relaxation in a fixed cell, 2 runs (spin-polarised, cell with vacuum, 5 steps): 38 s (36 atoms, 9 k-points) and 1.7 min (54 atoms, 16 k-points) on 16 vCPUs.", "r²SCAN single point with band energies (54 atoms, 16 k-points, bands at 13 k-points, spin-polarised, cell with vacuum): 1.8 min on 16 vCPUs (AMD EPYC).", "r²SCAN single point with band energies (18 atoms, 3×3×3 k-mesh, bands at 1 k-point, spin-polarised): 14 s on 4 vCPUs (AMD EPYC).", "HSE06 single point with band energies (18 atoms, 3×3×3 k-mesh, bands at 1 k-point, spin-polarised): 39 s on 16 vCPUs (AMD EPYC).", "HSE06 single point (36 atoms, 9 k-points, spin-polarised, cell with vacuum): 3.1 min on 16 vCPUs (Intel Xeon).", "Together these used 60 vCPU-hours.", "These runs were for 5 cuts of its faces together."]}}